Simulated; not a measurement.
{"material": "amorphous Si at 2.262 g/cm³", "nominal_atomic_percent": {"Si": 100.0}, "how_its_cells_were_made": "Learned potentials (NEPs) cooled 6 melts of about 100 atoms (starting temperature 1800 to 2300 K) at 1.6 to 130 K/ps, at the stated density. Of several coolings of each, the amorphous one of lowest energy was annealed by the learned potential PET-MAD. The amorphous ones were 6 from NEP89. VASP, in r²SCAN+rVV10 without spin, then relaxed each glass's atoms at 0 K. Springs hindered gas molecules from forming while it was hot. The density is an input. So fast a quench leaves far more dangling bonds than a real film has, and the composition may really crystallise or unmix.", "cell": "Number 4 of 6. One cell's values scatter about the glass's.", "atoms_in_the_cell": {"Si": 100}, "structure": {"method": "A learned potential's quench, last relaxed in r²SCAN+rVV10 by our DFT code.", "cubic_cell_side_angstrom": 12.728, "positions_angstrom": {"Si": [[9.83, 7.75, 0.76], [6.56, 10.08, 0.54], [3.77, 4.45, 3.85], [12.05, 3.17, 1.48], [3.1, 1.31, 2.6], [11.25, 7.07, 2.48], [0.93, 7.38, 11.5], [1.65, 11.19, 10.88], [9.13, 5.52, 5.0], [7.44, 0.14, 12.05], [2.49, 4.89, 0.08], [6.37, 5.34, 0.13], [4.46, 9.39, 12.67], [8.56, 7.56, 10.32], [7.3, 4.12, 4.22], [6.8, 9.87, 5.25], [4.73, 7.23, 7.2], [2.93, 11.08, 0.08], [7.28, 10.75, 11.16], [8.55, 9.27, 3.75], [10.31, 11.15, 9.18], [6.14, 3.37, 6.18], [4.44, 8.01, 10.83], [3.08, 2.3, 9.94], [9.26, 9.76, 10.74], [9.16, 1.04, 6.77], [2.95, 1.26, 6.32], [6.4, 6.79, 10.95], [3.99, 7.93, 1.6], [5.97, 0.25, 8.67], [10.54, 11.64, 1.09], [3.67, 0.52, 8.42], [9.6, 0.62, 12.52], [8.47, 4.31, 12.44], [12.17, 0.76, 4.67], [5.91, 4.96, 9.62], [6.33, 5.43, 7.43], [10.7, 0.41, 10.43], [1.34, 10.67, 1.78], [12.34, 4.39, 7.11], [7.74, 8.4, 1.72], [3.12, 5.47, 7.23], [4.46, 9.18, 8.79], [7.57, 0.13, 3.18], [0.37, 8.46, 2.11], [12.71, 12.45, 1.05], [9.71, 11.48, 6.92], [3.55, 4.59, 9.38], [10.79, 9.69, 12.49], [6.81, 1.12, 6.69], [4.85, 2.89, 2.57], [7.94, 9.91, 7.28], [8.55, 2.3, 3.15], [11.02, 4.19, 5.13], [4.07, 0.29, 0.71], [1.06, 5.9, 6.14], [0.82, 11.06, 7.45], [0.42, 3.86, 12.19], [0.37, 10.0, 5.38], [10.33, 1.99, 8.61], [9.44, 4.18, 8.82], [12.04, 5.7, 11.22], [0.08, 9.49, 11.14], [6.09, 12.27, 4.93], [1.84, 7.51, 3.52], [10.16, 7.59, 4.46], [6.3, 12.32, 1.27], [6.02, 6.78, 1.88], [12.14, 4.89, 3.09], [12.19, 7.81, 5.88], [10.2, 2.03, 4.87], [4.5, 1.96, 11.75], [9.69, 2.67, 1.04], [11.25, 7.83, 8.04], [3.65, 8.86, 3.76], [12.61, 2.32, 8.22], [9.51, 11.34, 3.21], [8.56, 5.71, 7.2], [5.67, 5.9, 3.96], [3.79, 3.52, 5.97], [11.41, 5.59, 8.95], [1.58, 5.29, 3.91], [2.77, 11.03, 8.77], [6.52, 1.58, 10.54], [5.33, 7.99, 5.11], [2.86, 6.23, 10.9], [9.79, 6.17, 11.79], [0.19, 0.23, 11.35], [12.16, 9.81, 8.93], [8.93, 7.85, 8.03], [7.68, 3.6, 10.31], [0.69, 0.69, 6.72], [6.39, 10.63, 8.96], [0.57, 1.4, 2.58], [4.57, 3.82, 0.44], [1.91, 7.0, 0.93], [11.16, 11.38, 4.96], [0.84, 2.29, 10.45], [2.26, 10.75, 4.0], [3.67, 12.67, 4.48]]}}, "density": {"method": "It's an input.", "g_per_cm3": 2.26}, "pressure": {"method": "The static pressure at that density, in r²SCAN+rVV10 by our DFT code.", "known_error": "It was within 1.5 GPa of VASP's in 19 films. It depends on the quench, and isn't a prediction of a deposited film's stress.", "gpa": -0.8}, "thermal_conductivity": {"method": "Calculated by the harmonic theory of Allen and Feldman, in r²SCAN+rVV10 without spin, by our plane-wave PAW DFT code. That relaxed the cell's atoms again at its volume, to 0.003 eV/Å, and found its force constants by perturbation theory, at 500 eV and the k-point (¼, ¼, ¼). They were interpolated to 4×4×4 wavevectors, with the long-ranged forces of the Born charges. A mode's diffusivity sums its couplings to the others by the heat flux, and we gave that sum's delta function a Gaussian's standard deviation of 1.1 meV, which is four spacings of the lower half of the modes. The modes have Bose–Einstein statistics, and the structure is frozen at every temperature. Anharmonicity, the long free paths of sound waves, any electrons' heat and a film's interfaces are left out.", "known_error": "It failed its check, and can read far too low. For 17 films of silicon nitride, silicon and carbon at room temperature, it gave a median 0.7 of the measured value, and 0.4 to 1.0 for eight in ten. It told them apart no better than one constant does. Hydrogenated silicon came out at a third of the measured value, and a bulk diamond-like carbon at under a tenth. Three carbon films read 0.8 to 1.5 at room temperature, and 0.4 to 0.9 at 100 K.", "cautions": ["Some of these results are doubtful; see the notes after them."], "at_300_k_w_per_m_k": 0.959, "along_x_y_and_z_at_300_k_w_per_m_k": [0.945, 1.03, 0.906], "by_temperature_w_per_m_k": {"100 K": 0.562, "150 K": 0.755, "200 K": 0.86, "250 K": 0.921, "300 K": 0.959, "400 K": 1.0, "500 K": 1.02, "600 K": 1.03}, "notes_on_the_results": {"cautions": ["In this cell, halving or doubling the Gaussian changes the value at 300 K by 20%.", "In this cell, halving or doubling the Gaussian changes the value at 100 K by 25%."]}}, "dielectric_response": {"method": "Perturbation theory in r²SCAN+rVV10 by our DFT code, on a shifted 2×2×2 mesh, with the ions' part from the harmonic modes at Γ. One soft mode can dominate that part in a cell.", "known_error": "These weren't checked against measurements, and defect levels in a quenched cell's gap can inflate them. In 16 cells the electronic constant was a median 7% above that of a method in VASP, and the static one 11%.", "electronic_dielectric_constant": 15.6, "static_dielectric_constant": 16.0, "mean_born_charges_e": {"Si": 0.0}}, "run_times": ["r²SCAN+rVV10 relaxation, perturbation theory with a field and Allen–Feldman sums in our DFT code (100 atoms): 1,797 s on 16 vCPUs (AMD EPYC)."]}